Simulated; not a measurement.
{"formula": "C12H6F4", "space_group": "P-1", "property": "band gap", "method": {"name": "HSE06, without phonons or spin–orbit coupling, but for the values that name the coupling", "program": "dft", "known_error": ""}, "notes": ["Coordinates of k are in the reciprocal axes of the conventional cell."], "structure": {"cell": {"a": 5.028, "b": 6.92, "c": 7.423, "alpha": 107.97, "beta": 99.44, "gamma": 107.31}, "sites": [["C", "2i", 0.0719, 0.3208, 0.1528], ["C", "2i", 0.2113, 0.8387, 0.9235], ["C", "2i", 0.3158, 0.457, 0.2205], ["C", "2i", 0.3486, 0.9448, 0.1264], ["C", "2i", 0.3728, 0.9009, 0.8001], ["C", "2i", 0.3907, 0.384, 0.6998], ["H", "2i", 0.2954, 0.3634, 0.818], ["H", "2i", 0.2534, 0.435, 0.6091], ["H", "2i", 0.3844, 0.2252, 0.6057], ["F", "2i", 0.2048, 0.9007, 0.2538], ["F", "2i", 0.2566, 0.8056, 0.6046]], "relaxed_in": "r²SCAN+rVV10", "starting_structure": "a measured one from the Crystallography Open Database"}, "values": {"band_gap_eV": 3.54, "gap_type": "indirect, but nearly direct", "valence_top_at": "zone-boundary point k = (0.5, −0.5, 0.5)", "conduction_bottom_at": "zone-boundary point k = (0.5, −0.5, 0)", "least_direct_gap_eV": 3.57, "least_direct_gap_at": "zone-boundary point k = (0.5, −0.5, 0.5)", "band_gap_with_spin_orbit_eV": 3.55}, "ground_state": {"method": "r²SCAN+rVV10", "program": "dft", "energy_above_hull_meV_per_atom": 440, "band_gap_eV": 2.87, "magnetic_order": "none"}, "notes_on_the_results": {"notes": ["The gap with spin–orbit coupling is HSE06's, plus the 0.01 eV that the coupling adds to the gap in r²SCAN on this structure.", "The remaining notes are on the crystal's structure and ground state.", "Its volume ends 7% smaller than in the measured structure from which it began. The calculation leaves out thermal and zero-point expansion."]}, "run_times": {"this_property": ["HSE06 single point with band energies (22 atoms, 48 k-points, bands at 5 k-points): 17 s on 16 vCPUs (AMD EPYC).", "r²SCAN single point (22 atoms, 48 k-points): 9 s on 4 vCPUs (AMD EPYC).", "r²SCAN single point (22 atoms, 200 k-points): 7 s on 16 vCPUs (AMD EPYC).", "r²SCAN single point with band energies, 2 runs (22 atoms, 48 k-points): 6 s (bands at 44 k-points) and 10 s (bands at 155 k-points) on 16 vCPUs (AMD EPYC).", "r²SCAN+SOC single point with band energies (22 atoms, 48 k-points, with a search for the band edges over many further k-points): 14 s on 16 vCPUs (AMD EPYC).", "Together these used 15 vCPU-minutes.", "Of these, the runs added for a study of the band edges with spin–orbit coupling (methods run: r²SCAN, r²SCAN+SOC) used 10 vCPU-minutes.", "A calculation may also rest on runs that weren't added for it."]}}